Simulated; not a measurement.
{"formula": "Ba2CaAl2P4", "space_group": "C2/m", "property": "point defect", "of": {"defect": "Ca vacancy"}, "method": {"name": "DD-RSH-CAM supercell at one k-point, with the atoms held where r²SCAN+rVV10 left them after a search in PBEsol, and corrected for its size", "program": "VASP 6.6.1, with our DFT code for the band gap and the permittivities, and pydefect 0.10.1 for the correction"}, "notes": ["Charges from +2 to −2 were calculated, in a supercell of 54 atoms whose images lie 10.7 Å apart. There, at one mean-value k-point, away from Γ, VASP relaxed 22 defect structures with PBEsol, and then, with r²SCAN+rVV10, the best at each charge that the defect held. A relaxation stops, often at its first step in the second functional, once it is predicted to gain under 4 meV more in the first or 8 meV in the second, and that gain is counted. One that runs out of steps may have up to 50 meV left. The size correction (after Kumagai and Oba) uses a static permittivity of 14.5 to 17.1 by axis.", "VASP then ran DD-RSH-CAM on four of the defect's structures and on the perfect cell, with the atoms held. Those are the states that were stable in r²SCAN or might become so, and the hybrid hasn't tested any other charge. The valence-band top is the perfect cell's highest level, moved by r²SCAN's step from its k-point to the true top, and the gap of 1.1 eV is DD-RSH-CAM's by our DFT code. DD-RSH-CAM's share of exact exchange falls from 100% at short range to 12% at long range, which is the inverse of the crystal's electronic permittivity, and is half way between at 0.4 Å.", "At a charge of 0 or above, the vacancy's holes can bond the anions around it in many ways. So further starting structures brought those anions together, or moved one towards the empty site. The most promising new structures, if any, were also relaxed in r²SCAN+rVV10, and count where it finds them clearly lower. A still lower one isn't ruled out.", "Only the nearest neighbours are listed, so longer bonds may be left out."], "caution": "The crystal's structure or ground state is in some doubt; see the notes after the results.", "structure": {"cell": {"a": 15.568, "b": 4.015, "c": 7.581, "beta": 109.69}, "sites": [["Ba", "4i", 0.1233, 0, 0.5421], ["Ca", "2a", 0, 0, 0], ["Al", "4i", 0.329, 0, 0.0229], ["P", "4i", 0.2109, 0, 0.1747], ["P", "4i", 0.4723, 0, 0.2469]], "relaxed_in": "r²SCAN+rVV10", "starting_structure": "a calculated one from the Alexandria database"}, "values": {"host_band_gap_eV": 1.12, "stable_charges": [2, 0, -2], "further_charges_may_be_stable": true, "transition_levels": [{"charges": "+2/0", "above_valence_band_eV": 0.58, "below_conduction_band_eV": 0.54}, {"charges": "0/-2", "above_valence_band_eV": 0.78, "below_conduction_band_eV": 0.34}]}, "ground_state": {"method": "r²SCAN+rVV10", "program": "our DFT code", "energy_above_hull_meV_per_atom": 6, "magnetic_order": "none"}, "notes_on_the_results": {"notes": ["As the Fermi level rises through the gap, the defect's charge goes from +2 to 0, then −2. (+2/0) lies 0.58 eV above the valence-band top and 0.54 eV below the conduction-band bottom. It takes more than one electron at once (negative U), and there the charge +1 lies 0.15 eV higher. (0/−2) lies 0.78 eV above the valence-band top and 0.34 eV below the conduction-band bottom. It takes more than one electron at once, and there the charge −1 lies at most 0.34 eV higher (which is what a free electron adds to the charge of 0), so the size of any negative U isn't known.", "Counting from the valence-band top, the study from r²SCAN+rVV10's energies, in HSE06's gap of 1.0 eV, has (+2/0) at 0.44 eV; (0/−2) at 0.67 eV. That puts (+2/0) 0.57 eV and (0/−2) 0.35 eV below HSE06's conduction-band bottom.", "At a charge of −2, its 6 nearest P (at first 2.87 to 3.10 Å away) move about 0.05 Å outwards, and its 4 nearest Al (at first 3.38 Å away) move about 0.05 Å inwards. At a charge of 0, one P atom nearby moves 1.0 Å towards the site, and then has 1 P at 2.30 Å, 1 Al at 2.34 Å and 1 Ca at 2.79 Å, while one other P atom moves 0.9 Å towards the site. At a charge of +2, one P atom nearby moves 1.5 Å towards the site, and then has 2 P at 2.26 Å and 1 Al at 2.43 Å, while 2 other P atoms move 0.8 to 1.1 Å towards the site.", "The remaining notes are on the crystal's structure and ground state.", "At its size, the gap in r²SCAN+rVV10 is typically 20 to 40% too narrow, by our tests, and can be under half the real one."], "on_the_method": {"known_error": "This sort of defect wasn't checked systematically, but donors' levels deeper than 0.1 eV were 0.4 eV from measured ones on average, and anion vacancies' 0.2 eV."}}, "run_times": {"this_property": ["Our DFT code, r²SCAN DFPT permittivity and Born charges with their ground state (9 atoms, 200 k-points, 945-point k-mesh for the density and further k-points of its own for the field's response): 68 s on 16 vCPUs (AMD EPYC).", "Our DFT code, RPA@r²SCAN dielectric matrix at one q-point with its ground state (9 atoms, 3 k-points, 931 empty bands, 150 eV screening cutoff): 13 s on 16 vCPUs (AMD EPYC).", "Our DFT code, DD-RSH-CAM single point (9 atoms, 80 k-points): 86 s on 16 vCPUs (AMD EPYC).", "Our DFT code, DD-RSH-CAM's screened stand-in single point with band energies (9 atoms, 80 k-points, bands at 3 k-points): 2.2 min on 16 vCPUs (AMD EPYC).", "Our DFT code, r²SCAN single point, 2 runs (9 atoms): 9 s (48 k-points) and 17 s (200 k-points) on 4 vCPUs (AMD EPYC).", "Our DFT code, r²SCAN single point with band energies (9 atoms, 108 k-points, bands at 179 k-points): 9 s on 16 vCPUs (AMD EPYC).", "Our DFT code, r²SCAN single point with band energies, 2 runs (9 atoms, 108 k-points): 12 s (bands at 37 k-points) and 20 s (bands at 32 k-points) on 4 vCPUs (AMD EPYC).", "Our DFT code, HSE06 single point with band energies (9 atoms, 80 k-points, bands at 3 k-points): 2.0 min on 16 vCPUs (AMD EPYC).", "Our DFT code, r²SCAN single point with band energies (9 atoms, 96 k-points, bands at 4 k-points): 12 s on 4 vCPUs (AMD EPYC).", "Our DFT code, r²SCAN DFPT Γ-point phonons, permittivity and Born charges with their ground state (9 atoms, 200 k-points, 945-point k-mesh for the density and further k-points of its own for the field's response): 1.7 min on 16 vCPUs (AMD EPYC).", "pydefect, finite-size charge corrections, 23 runs: 2 to 3 s each on 4 vCPUs (Intel Xeon), summing to 52 s.", "Its runs, timed or not, include those on the perfect crystal, and the semilocal search for the defect's structures."]}}